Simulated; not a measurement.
{"material": "amorphous SiO₂/largely crystalline HfO₂ with an oxide layer of 75% B and 25% Sn", "family": "dipole layers between amorphous silica and largely crystalline hafnia", "design": {"dopant": "Sn", "codopant": "B", "share": 75}, "added_cations_1e14_per_cm2": {"B": 5.44, "Sn": 1.81}, "method": "Learned potentials made this structure. NEP89 quenched the two films, and PET-MAD relaxed them, and then, with every mass set to 25 u, melted the middle of the stack at 5000 K, held it at 3200 K for 4.5 ps, cooled it to 1400 K in 9 ps and then to 100 K, and relaxed it. r²SCAN at 500 eV (PAW, Γ point, dipole correction) then relaxed it for up to 12 steps, towards 0.12 eV/Å. Atoms tagged 0 stayed where the potentials put them, and those tagged 2 moved as one body. The undoped stacks' and crystalline oxides' values were calculated beforehand in the DFT code, with the same PAW files. A threshold shift is the vacuum step of a blank, which is the same stack with a layer of HfO₂, less this stack's.", "check_against_measurements": "This method missed its check: for six elements, differences between mean shifts were 0.32 V off, where 0.25 was allowed and predicting no change gives 0.44. That supports a large change's direction, and not its size. The other quantities are unchecked. No measured shift was compared for B. No measured shift was compared for Sn.", "limits": "There is no silicon channel, gate metal or fixed charge, and the layer was put at the interface by hand. The potentials have no explicit long-range electrostatics. PET-MAD's energies favour large dipoles more than r²SCAN's do, so it probably exaggerates differences between layers. The slab's free faces can set its gap. The melt's height is fixed by an assumed volume for each oxide, which the added thickness mostly repeats.", "note": "This is one small glass. Its step scatters from glass to glass by 0.6 to 1.2 V, depending on the layer, so only the mean of many is a prediction. A state's shares are as the DFT code divides it among the atoms, and another division would give other shares.", "zero_of_the_shifts": "The blank only adds HfO₂ to HfO₂, which should shift nothing, yet its vacuum step lies 0.26 ± 0.05 V from that of the stack with no layer, for an unknown cause. So the zero of these shifts is unsure by about that much, and those from the blank were mostly more negative than the measured ones. This layer's mean shift is negative from the blank and positive from the stack with no layer, so the calculation doesn't show which way it moves a threshold.", "threshold_shift_of_all_cells_V": {"mean": -0.013, "standard_error": 0.08, "cells": 111, "mean_from_the_stack_with_no_layer": 0.24}, "left_out_of_the_mean_because": "the gap was under 0.2 eV", "r2SCAN": {"vacuum_step_hafnia_less_silica_eV": -1.781, "slab_gap_eV": 0.016, "highest_filled_state_shares": {"O": 0.93, "Si": 0.0, "Hf": 0.04, "B": 0.0, "Sn": 0.03}, "lowest_empty_state_shares": {"O": 0.82, "Si": 0.01, "Hf": 0.02, "B": 0.01, "Sn": 0.14}, "threshold_shift_V": 0.486, "largest_force_left_eV_per_angstrom": 0.092, "dopants": {"B": {"effective_coordination_number": 2.98, "oxygen_bond_angstrom": 1.372, "share_of_its_oxygens_on_Si": 0.19, "share_of_its_oxygens_on_Hf": 0.69}, "Sn": {"effective_coordination_number": 3.25, "oxygen_bond_angstrom": 2.003, "share_of_its_oxygens_on_Si": 0.57, "share_of_its_oxygens_on_Hf": 0.29}}, "Si_O_Si_bridges": 43, "oxygens_on_one_Si": 10, "O_O_bonds": 0}, "structure_from_the_learned_potentials": {"cell_angstrom": [10.5, 10.5, 29.0], "elements": "O O Si O O O O Si O O O Si O O O Si O Si Si O O O O O O O Si O Si Si O O O Si O O Si O Si O Si O O O O Si O O Si O Si O O O O Si O O Si O O Si Si O O Si Si O Si Si O O O O Hf O O O O O O O O O Hf Hf O Hf Hf O O Hf O Hf O O O Hf O Hf Hf O O O O O O Hf Hf O O O Hf Hf O O Hf O Hf O O Hf O O O Hf O O O O Hf Hf O Hf O O O Hf O O O O Hf Hf O O O B B O O O Sn O O O Sn O O O B B B B O", "tags": "100010011000011001001011001001101010111110011001111100111000010011110011221211122212221211122112112121212221221112121211222212211112221121112121111111111111111111111", "positions_angstrom": [[6.342, 9.222, 10.017], [10.329, 9.98, 5.647], [3.38, 1.358, 6.35], [6.757, 5.049, 8.544], [0.726, 9.375, 10.123], [6.169, 8.656, 5.846], [4.841, 9.188, 8.029], [3.681, 9.039, 11.978], [1.91, 3.042, 12.826], [3.032, 5.545, 5.422], [8.821, 7.913, 5.723], [7.364, 7.682, 6.39], [7.902, 3.769, 6.575], [8.294, 7.968, 10.827], [2.977, 2.138, 10.517], [0.332, 0.782, 6.465], [10.494, 8.426, 7.755], [4.102, 2.128, 9.366], [10.331, 9.633, 8.844], [9.469, 2.91, 8.571], [9.183, 4.572, 10.819], [4.723, 3.605, 9.171], [5.49, 5.762, 10.672], [5.282, 1.025, 9.596], [10.488, 4.592, 6.867], [1.016, 7.548, 5.456], [10.132, 3.676, 9.889], [3.54, 8.05, 6.084], [9.413, 3.357, 7.01], [4.879, 6.219, 12.115], [8.818, 1.082, 14.616], [0.295, 0.471, 8.069], [7.023, 1.482, 12.739], [10.304, 8.426, 6.125], [4.605, 7.757, 11.874], [1.853, 0.997, 6.029], [0.922, 9.599, 11.716], [3.62, 5.344, 12.513], [1.704, 2.104, 11.538], [7.236, 3.98, 13.572], [7.445, 0.445, 13.922], [9.912, 2.078, 6.143], [6.963, 6.157, 6.086], [6.502, 3.435, 11.035], [0.837, 4.658, 9.33], [3.625, 4.202, 6.188], [1.872, 6.428, 7.587], [8.815, 6.956, 13.099], [7.704, 8.614, 9.448], [3.766, 9.692, 10.481], [5.934, 4.449, 9.866], [2.124, 8.644, 12.207], [3.558, 1.579, 7.957], [3.666, 2.724, 5.498], [4.858, 3.031, 13.231], [5.016, 9.923, 9.484], [4.284, 9.969, 13.165], [4.324, 0.111, 5.883], [2.386, 6.914, 6.103], [5.187, 4.408, 6.555], [7.48, 7.823, 7.99], [8.649, 8.385, 12.4], [4.714, 9.126, 6.428], [2.556, 3.998, 7.411], [7.8, 6.938, 17.504], [6.514, 5.199, 14.431], [6.324, 2.938, 12.594], [10.045, 9.224, 12.428], [6.7, 4.818, 6.932], [1.29, 4.928, 7.823], [6.019, 6.212, 13.294], [8.752, 9.81, 9.123], [6.394, 5.674, 23.514], [1.144, 8.428, 21.753], [3.188, 4.048, 13.951], [1.136, 5.7, 21.562], [8.594, 4.827, 17.561], [0.357, 2.515, 10.741], [6.286, 0.48, 15.108], [4.648, 8.43, 21.742], [4.647, 0.455, 21.557], [6.394, 0.424, 23.509], [4.43, 4.55, 17.604], [2.892, 5.675, 23.508], [9.897, 9.548, 22.051], [8.142, 1.711, 23.146], [3.031, 4.492, 19.836], [8.143, 6.96, 23.144], [2.832, 3.183, 18.126], [5.128, 4.854, 15.304], [10.439, 2.629, 15.648], [4.644, 1.713, 23.14], [4.643, 3.178, 21.751], [4.6, 0.694, 19.448], [6.452, 9.726, 19.991], [9.894, 8.113, 23.578], [2.265, 7.277, 16.647], [8.166, 0.357, 19.458], [6.392, 8.115, 23.566], [4.774, 5.783, 19.415], [4.644, 6.965, 23.135], [6.52, 7.102, 19.656], [6.392, 2.865, 23.575], [4.396, 1.8, 17.634], [1.14, 3.176, 21.751], [9.891, 5.671, 23.514], [8.15, 8.425, 21.753], [6.385, 8.454, 18.011], [9.889, 4.295, 22.044], [9.891, 2.863, 23.571], [4.704, 7.217, 17.99], [6.394, 4.61, 19.886], [6.377, 1.438, 17.023], [2.89, 4.296, 22.044], [9.81, 4.401, 19.888], [2.897, 8.114, 23.565], [1.082, 0.569, 19.402], [9.897, 0.422, 23.523], [8.163, 5.923, 19.428], [2.641, 7.074, 19.475], [2.891, 2.864, 23.571], [2.897, 9.547, 22.04], [8.15, 0.449, 21.566], [4.645, 5.7, 21.558], [2.367, 2.922, 15.775], [1.142, 1.711, 23.143], [2.898, 0.423, 23.508], [2.838, 9.789, 19.879], [1.339, 0.741, 15.591], [7.572, 10.165, 17.662], [9.952, 3.277, 18.087], [6.394, 4.296, 22.045], [8.14, 3.171, 21.751], [1.141, 6.962, 23.142], [2.869, 1.819, 19.674], [9.643, 1.779, 19.389], [8.141, 5.699, 21.562], [1.042, 5.897, 19.464], [9.9, 6.941, 19.41], [4.755, 9.76, 18.083], [1.139, 0.453, 21.562], [1.109, 2.043, 17.957], [6.4, 9.548, 22.04], [3.069, 8.452, 18.063], [6.3, 3.38, 16.637], [3.588, 7.492, 14.635], [2.369, 5.536, 15.003], [8.02, 5.815, 16.769], [2.731, 6.781, 15.444], [1.497, 9.968, 17.646], [1.12, 4.538, 17.974], [1.41, 0.597, 12.04], [4.671, 9.139, 14.906], [9.943, 9.832, 19.924], [3.178, 9.788, 16.106], [7.651, 5.672, 15.469], [9.529, 5.047, 12.831], [7.668, 9.468, 13.224], [6.058, 8.413, 16.01], [6.516, 1.615, 19.074], [1.996, 10.373, 16.398], [9.241, 1.864, 15.652], [1.268, 2.113, 15.69], [5.285, 4.245, 16.568], [8.538, 2.065, 16.811]]}, "structure_after_r2SCAN": {"cell_angstrom": [10.5, 10.5, 29.0], "elements": "O O Si O O O O Si O O O Si O O O Si O Si Si O O O O O O O Si O Si Si O O O Si O O Si O Si O Si O O O O Si O O Si O Si O O O O Si O O Si O O Si Si O O Si Si O Si Si O O O O Hf O O O O O O O O O Hf Hf O Hf Hf O O Hf O Hf O O O Hf O Hf Hf O O O O O O Hf Hf O O O Hf Hf O O Hf O Hf O O Hf O O O Hf O O O O Hf Hf O Hf O O O Hf O O O O Hf Hf O O O B B O O O Sn O O O Sn O O O B B B B O", "tags": "100010011000011001001011001001101010111110011001111100111000010011110011221211122212221211122112112121212221221112121211222212211112221121112121111111111111111111111", "positions_angstrom": [[6.382, 9.156, 10.049], [10.329, 9.98, 5.647], [3.38, 1.358, 6.35], [6.757, 5.049, 8.544], [0.795, 9.309, 10.066], [6.169, 8.656, 5.846], [4.841, 9.188, 8.029], [3.744, 8.808, 11.879], [1.952, 2.85, 12.749], [3.032, 5.545, 5.422], [8.821, 7.913, 5.723], [7.364, 7.682, 6.39], [7.902, 3.769, 6.575], [8.358, 7.718, 10.685], [3.011, 2.015, 10.489], [0.332, 0.782, 6.465], [10.494, 8.426, 7.755], [4.14, 2.092, 9.345], [10.331, 9.633, 8.844], [9.469, 2.91, 8.571], [9.244, 4.405, 10.85], [4.723, 3.605, 9.171], [5.814, 5.536, 10.779], [5.307, 0.976, 9.587], [10.488, 4.592, 6.867], [1.016, 7.548, 5.456], [10.21, 3.571, 9.859], [3.54, 8.05, 6.084], [9.413, 3.357, 7.01], [5.012, 5.984, 12.092], [9.084, 0.615, 14.303], [0.295, 0.471, 8.069], [7.304, 1.217, 12.532], [10.304, 8.426, 6.125], [4.544, 7.447, 11.725], [1.853, 0.997, 6.029], [0.985, 9.428, 11.659], [3.862, 4.951, 12.432], [1.724, 1.915, 11.46], [7.394, 3.816, 13.192], [7.65, 0.1, 13.662], [9.912, 2.078, 6.143], [6.963, 6.157, 6.086], [6.692, 3.117, 10.761], [0.861, 4.612, 9.338], [3.625, 4.202, 6.188], [1.872, 6.428, 7.587], [8.905, 6.656, 12.972], [7.731, 8.554, 9.433], [3.816, 9.572, 10.457], [6.048, 4.298, 9.809], [2.186, 8.482, 12.164], [3.558, 1.579, 7.957], [3.666, 2.724, 5.498], [5.084, 2.601, 12.969], [5.068, 9.872, 9.481], [4.475, 9.636, 13.069], [4.324, 0.111, 5.883], [2.386, 6.914, 6.103], [5.187, 4.408, 6.555], [7.48, 7.823, 7.99], [8.757, 8.078, 12.234], [4.714, 9.126, 6.428], [2.556, 3.998, 7.411], [8.255, 6.392, 17.231], [6.719, 4.932, 14.224], [6.539, 2.626, 12.308], [10.131, 8.925, 12.346], [6.7, 4.818, 6.932], [1.29, 4.928, 7.823], [6.136, 6.107, 13.304], [8.772, 9.784, 9.218], [6.803, 4.93, 23.158], [1.553, 7.684, 21.398], [3.446, 3.556, 13.776], [1.545, 4.956, 21.206], [9.05, 4.266, 17.18], [0.394, 2.365, 10.669], [6.521, 0.052, 14.865], [5.057, 7.686, 21.386], [5.056, -0.289, 21.201], [6.803, -0.32, 23.154], [4.776, 3.95, 17.321], [3.301, 4.931, 23.152], [10.306, 8.804, 21.695], [8.551, 0.967, 22.791], [3.398, 3.812, 19.506], [8.552, 6.216, 22.788], [3.2, 2.546, 17.824], [5.421, 4.388, 15.082], [10.804, 2.021, 15.342], [5.053, 0.969, 22.785], [5.052, 2.434, 21.396], [4.92, 0.097, 19.154], [6.972, 8.892, 19.599], [10.303, 7.369, 23.223], [2.48, 6.749, 16.467], [8.606, -0.321, 19.121], [6.801, 7.371, 23.21], [5.097, 5.175, 19.067], [5.053, 6.221, 22.78], [6.886, 6.374, 19.364], [6.801, 2.121, 23.219], [4.792, 1.236, 17.365], [1.549, 2.432, 21.395], [10.3, 4.927, 23.158], [8.559, 7.681, 21.398], [6.798, 7.842, 17.692], [10.298, 3.551, 21.688], [10.3, 2.119, 23.216], [5.107, 6.634, 17.635], [6.794, 3.962, 19.476], [6.752, 0.891, 16.78], [3.299, 3.552, 21.688], [10.197, 3.732, 19.521], [3.306, 7.37, 23.209], [1.42, -0.071, 19.068], [10.306, -0.322, 23.167], [8.643, 5.274, 19.113], [3.14, 6.379, 19.169], [3.3, 2.12, 23.215], [3.306, 8.803, 21.684], [8.558, -0.295, 21.21], [5.054, 4.956, 21.202], [2.728, 2.334, 15.481], [1.551, 0.967, 22.787], [3.307, -0.321, 23.152], [3.233, 9.115, 19.529], [1.728, 0.137, 15.277], [7.939, 9.603, 17.302], [10.354, 2.655, 17.74], [6.803, 3.552, 21.69], [8.549, 2.427, 21.395], [1.55, 6.218, 22.787], [3.201, 1.158, 19.363], [10.045, 1.113, 19.027], [8.55, 4.955, 21.206], [1.493, 5.238, 19.139], [10.347, 6.284, 19.118], [5.176, 9.176, 17.794], [1.548, -0.291, 21.206], [1.493, 1.412, 17.602], [6.809, 8.804, 21.684], [3.49, 7.888, 17.821], [6.652, 2.828, 16.303], [3.828, 7.053, 14.496], [2.617, 5.086, 14.801], [8.45, 5.285, 16.472], [2.974, 6.316, 15.269], [1.833, 9.348, 17.338], [1.518, 3.913, 17.628], [1.415, 0.436, 12.024], [5.056, 8.674, 14.656], [10.339, 9.142, 19.553], [3.582, 9.24, 15.905], [7.985, 5.193, 15.189], [9.573, 4.78, 12.786], [7.713, 9.113, 12.994], [6.452, 7.868, 15.674], [6.87, 0.917, 18.87], [2.358, 9.776, 16.119], [9.571, 1.321, 15.353], [1.628, 1.503, 15.396], [5.634, 3.681, 16.285], [8.891, 1.514, 16.526]]}, "run_times": ["melt and quench of 2 cells with the learned potential PET-MAD, 64 runs (165 atoms): 3,891 to 7,274 s each on 4 vCPUs (AMD EPYC).", "r²SCAN relaxation, 127 runs (165 atoms): 132 to 909 s each on 16 vCPUs (AMD EPYC, Intel Xeon).", "HSE06 single point, 4 runs (165 atoms): 714 to 772 s each on 16 vCPUs (Intel Xeon)."]}